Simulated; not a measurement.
{"film": "amorphous In–Ga–Zn oxide (In:Ga:Zn = 2:1:3)", "defect": "one added H", "series": "Added H atoms in amorphous In–Ga–Zn oxide (In:Ga:Zn = 2:1:3), from site to site", "method": "Plane-wave PAW DFT in our DFT code, at the one k-point (¼, ¼, ¼) and at the film's own fixed lattice. r²SCAN found the structures, with the middle of a smooth cutoff at 330 eV in the searches and then at 540 eV. HSE06, DD-PBE0 and HISS are single points at those structures, at 510 eV. DD-PBE0 has 1/ε∞ = 0.26 of exact exchange, by the film's calculated ε∞, and HISS is a double range-separated hybrid. An even number of electrons was relaxed without spin, and then tested for a lower magnetic state in r²SCAN, but in the hybrids only at saddles with a narrow gap. \"HSE06, relaxed\" is no single point, but has each structure converged again in HSE06. At each charge DFT relaxed starting structures about the site, and for a full shell that stayed there a learned potential proposed more. The lowest form at the site was taken, which needn't be the lowest in the cell. Where hops were searched, it then settled, step by step, into any lower minimum that it reaches with its electrons kept, either over less than 0.2 eV or, if that minimum is no hop away, by a way no higher than its lowest hop. Values are for the settled form unless they say otherwise. H was searched throughout one sphere, of radius 3.5 Å about an O, so its forms lie at different places. At +1 it's a hydroxyl. At −1 it was searched as H⁻ on metal, and separately as a hydroxyl beside two electrons that metals trap within 4.2 Å of the H, and a level takes the lower of those in each method unless it says otherwise. That second search mostly began by drawing two metals together as the O between them made way. It had no learned potential, hops or settling, so how fast its form arises is unknown, and charge 0 wasn't started from it. A hop moves an O or H by over 1.5 Å to another site, or changes what an H is bonded to. It keeps any trapped electrons at every minimum and saddle on its way, and in r²SCAN has a barrier back of at least 0.15 eV. Its barrier is r²SCAN's highest saddle over the start, with no zero-point energy or correction for images. Where it has several, those within 0.1 eV of that one were tested too, and some lower ones, as where its prefactor is large. Its rate adds the waiting time over any of them that lengthens the wait by a quarter or more in some method. An untested one may still be the slowest. A rate is along that one way, and counts no time in any minimum but the start. A hop's end may fall further. A single hop may be undone, so these aren't the activation energies of diffusion. Climbing-image nudged elastic bands (NEBs) ran towards the likeliest neighbouring minima. A saddle was sought at each hump, and any that converged was relaxed down both sides, until saddles, or NEBs with no hump, joined the two ends, or a few rounds had run. The lowest hops found are given, with each sort of end in turn. Rates are from harmonic transition-state theory with quantum modes and no thermal expansion, times Skodje and Truhlar's tunnelling factor for a parabolic barrier. A prefactor is one saddle's rate divided by exp(−barrier/kT), so it includes the zero-point energy, which the barrier leaves out. Every method's rate has r²SCAN's prefactor, in which any other mode within 15 cm⁻¹ of zero counts as 15. The modes are the whole cell's, at the lower cutoff. Structures and charges are r²SCAN's. In, Ga and Zn count as bonded to O within 2.65, 2.35 and 2.5 Å, and to H within 2.45, 2.2 and 2.25. A bond to O is broken or made if it passes that by 0.15 Å on both sides. Coordinates are in Å from the O, the vacant site, the H or the middle of two H.", "film's_making": "The film is modelled by 7 cubic, periodic and stoichiometric cells of 162 atoms, with no surface and no hydrogen of their own. A learned potential cooled each from a melt, at 10 K/ps from 1,900 to 700 K, at no pressure. 3 more of this film's cells were dropped for beginning to crystallise. r²SCAN relaxed the cells to zero pressure, though a cube keeps a shear stress of about 1 GPa, and aged them: it put a vacancy (neutral, and +2) or a proton at each O, or a hydride beside each metal atom, relaxed, undid that and relaxed again, and kept any form that was over 0.04 eV lower with no O–O or metal–metal bond. A wider search can still find lower ones. A sputtered or ALD film isn't made so, and its structure may differ.", "known_errors": "At 34 sites r²SCAN's search was repeated with twice the effort and another seed. Of their 50 lowest barriers, 37 stayed within 0.05 eV. The rest moved by a median of 24%, and three several-fold, mostly as the defect began in another form. At the full cutoff and with opposite finite differences, 12 hops' r²SCAN prefactors moved by 0.08 of a decade (root mean square; 20%), but the harmonic approximation itself wasn't tested. Converged again in cells eight times as large, in r²SCAN at the lower cutoff, 61 barriers moved by 0.10 eV (root mean square; 12% of their mean), and most where the defect rearranges the film widely. Nine more had saddles whose filled level lay over r²SCAN's conduction edge or within 0.3 eV of it, and at least four of those ionised. Even with their electrons kept at the defect, the nine fell by 25% on average (17% in HSE06 at those structures), and two by over 75%. At the same structures, 31 r²SCAN barriers differed in VASP by 0.05 eV (root mean square; 6%). Against the RPA at the same structures, 36 barriers of defects with H were on average 12% lower in r²SCAN, and 7 to 8% in HSE06 and DD-PBE0, while HISS's scattered by 12%. For 24 of bare vacancies, the root mean square difference was 5% in HSE06 and DD-PBE0, 10% in r²SCAN and 14% in HISS. ", "lab_check": "We found no measurement of single hops in a film, or of H⁻'s, so only H⁺'s long-range diffusion was tested. For H⁺ in crystalline In₂O₃, HSE06's diffusivity at 450 °C was 6 times the measured one, within our bar of 30 times, but its activation energy was 44% (0.21 eV) too high, which misses our bar of 25%. In amorphous InGaZnO₄, HSE06's diffusivity (a geometric mean of eight cells) was off from four measured ones by a factor of 12 (from the logarithms' root mean square), within the bar of 30, being about 12 times too low at 100 °C and 19 times too high at 400. Its activation energy was 54% (0.44 eV) over the slope through those four, which misses the bar of 25%, and the other methods' were 46 to 68% over. The search was widened after the first comparison, in which HSE06 had a factor of 14 and 61%. The four are from one study, by way of a later paper's figure, of films rich in H whose ratio we took to be 1:1:1, and don't lie on one line: deuterium's slope up to 200 °C is 0.89 eV, and H's from 300 °C is 1.29. In crystalline ZnO, where we set no bar as measured slopes disagree, HSE06's diffusivity at 300 °C was about 85 times two measured ones, which traps may lower. Models of films' anneals and transistors' drift that were built on like calculations have missed their tests against measurements.", "cell": {"atoms": "In24 Ga12 Zn36 O90", "side_Å": 12.56, "film's_density_g/cm³": 6.06}, "site": "cell 6, site 148, an O that was chosen at random, apart from its cell's others", "charges": [{"charge": "+1", "start": {"hydrogen_is": "a hydroxyl", "hydrogen": [{"nearest_O_Å": 0.994, "next_O_Å": 1.72, "between_those_O_Å": 2.7, "nearest_O's_metals": "In at 2.15 Å (6 O), In at 2.17 Å (5 O), In at 2.40 Å (6 O)", "Bader_charge_e": 0.63}]}, "search": "15 relaxations at neighbouring places, 32 NEBs and 33 saddles", "hops": [{"hop": "the proton moves to another O", "saddles_on_the_way": 2, "at_the_highest": "a rearrangement on the way", "H_moves_Å": [1.46], "film's_change": {"furthest_move": "Zn by 2.05 Å", "move_over_0.5_Å": "2 Zn, 4 In, 2 O and 1 Ga", "bonds_broken": "5 In–O and 3 Zn–O", "bonds_made": "3 In–O and 4 Zn–O"}, "saddle": {"its_unstable_mode_moves_most": "H", "hydrogen": [{"nearest_O_Å": 0.98, "next_O_Å": 2.02, "between_those_O_Å": 2.68, "nearest_O's_metals": "Ga at 1.93 Å (4 O), Zn at 2.28 Å (4 O), In at 2.31 Å (5 O)", "Bader_charge_e": 0.6}], "atoms_within_3.5_Å_of_the_moving_H_xyz": "H 0.00 0.00 0.00; O 0.84 -0.49 -0.13; O -1.51 -0.02 -1.34; Ga 0.22 -2.22 0.45; Zn 0.26 0.09 -2.26; O 0.33 1.43 2.05; In 2.16 0.76 1.31; O -0.48 -1.87 2.12; O -2.46 0.75 1.62; In -1.01 0.05 2.96; O -1.25 -2.88 -0.46; O 0.05 1.94 -2.61; In -2.00 2.04 -1.70; Zn -0.69 3.00 1.46; O 2.30 2.58 0.26", "imaginary_wavenumber_cm⁻¹": 35}, "end": {"hydrogen_is": "a hydroxyl", "hydrogen": [{"nearest_O_Å": 1.025, "next_O_Å": 1.57, "between_those_O_Å": 2.55, "nearest_O's_metals": "Ga at 1.88 Å (4 O), Zn at 1.99 Å (4 O)", "Bader_charge_e": 0.62}]}, "end_over_the_start_eV": {"r²SCAN": 0.81, "HSE06": 0.76, "DD-PBE0": 0.77, "HISS": 0.71, "HSE06, relaxed": 0.76}, "barrier_eV": {"r²SCAN": 0.96, "HSE06": 1.01, "DD-PBE0": 1.02, "HISS": 1.06}, "barrier's_range_across_methods": {"eV": 0.1, "percent_of_their_mean": 9}, "repeats": [{"method": "Exact exchange with RPA correlation in our DFT code, on r²SCAN's orbitals, with a screening cutoff of 200 eV and at the same k-point and structures. The program warns of so coarse a mesh, but in one InGaZnO₄ cell a 2×2×2 one moved a level and two barriers by under 0.01 eV (about 1% of a barrier).", "barrier_eV": 1.01}], "zero-point_change_eV": 0.0, "rates": {"100 °C": {"prefactor_THz": 4.7, "log10_of_the_rate_per_second": {"r²SCAN": -0.3, "HSE06": -1.0, "DD-PBE0": -1.1, "HISS": -1.6}, "range_in_decades": 1.3, "H's_rate_over_D's": 0.9}, "250 °C": {"prefactor_THz": 5.4, "log10_of_the_rate_per_second": {"r²SCAN": 3.4, "HSE06": 3.0, "DD-PBE0": 2.9, "HISS": 2.5}, "range_in_decades": 0.9, "H's_rate_over_D's": 0.9}, "400 °C": {"prefactor_THz": 5.8, "log10_of_the_rate_per_second": {"r²SCAN": 5.6, "HSE06": 5.2, "DD-PBE0": 5.2, "HISS": 4.8}, "range_in_decades": 0.7, "H's_rate_over_D's": 0.9}}, "notes": ["At the saddle, a run in relaxed HSE06 failed."]}, {"hop": "the proton moves to another O", "saddles_on_the_way": 3, "H_moves_Å": [2.35], "film's_change": {"furthest_move": "Zn by 2.15 Å", "move_over_0.5_Å": "1 Zn, 1 In and 1 O", "bonds_broken": "3 In–O and 2 Zn–O", "bonds_made": "2 In–O and 3 Zn–O"}, "saddle": {"its_unstable_mode_moves_most": "H", "hydrogen": [{"nearest_O_Å": 1.216, "next_O_Å": 1.28, "between_those_O_Å": 2.46, "nearest_O's_metals": "Zn at 2.01 Å (4 O), In at 2.19 Å (5 O), In at 2.22 Å (5 O), In at 2.58 Å (6 O)", "Bader_charge_e": 0.6}], "atoms_within_3.5_Å_of_the_moving_H_xyz": "H 0.00 0.00 0.00; O 0.17 -0.33 -1.16; O -0.59 0.25 1.11; In -2.04 -0.87 0.05; In -0.34 1.64 -1.96; O -2.27 0.83 -1.30; In 0.74 -0.45 2.69; Zn 1.99 -0.29 -2.01; O 2.06 0.94 1.79; Zn 1.09 2.56 1.21; O 0.53 2.92 -0.64; Zn -1.76 1.77 1.76; O 2.93 -1.18 -0.54; O 1.22 -2.35 1.82; In -0.45 -2.00 -2.48; Ga 1.98 -2.63 0.15; O 0.44 -3.23 -0.72; O -1.84 -2.54 1.33", "imaginary_wavenumber_cm⁻¹": 1155}, "end": {"hydrogen_is": "a hydroxyl", "hydrogen": [{"nearest_O_Å": 0.975, "next_O_Å": 2.18, "between_those_O_Å": 2.76, "nearest_O's_metals": "Zn at 2.02 Å (4 O), In at 2.16 Å (6 O), In at 2.25 Å (6 O)", "Bader_charge_e": 0.58}]}, "end_over_the_start_eV": {"r²SCAN": 0.62, "HSE06": 0.66, "DD-PBE0": 0.67, "HISS": 0.71, "HSE06, relaxed": 0.66}, "barrier_eV": {"r²SCAN": 1.24, "HSE06": 1.34, "DD-PBE0": 1.36, "HISS": 1.49, "HSE06, relaxed": 1.35}, "barrier's_range_across_methods": {"eV": 0.25, "percent_of_their_mean": 19}, "zero-point_change_eV": -0.14, "rates": {"100 °C": {"prefactor_THz": 1600.0, "log10_of_the_rate_per_second": {"r²SCAN": -1.5, "HSE06": -2.9, "DD-PBE0": -3.2, "HISS": -4.9, "HSE06, relaxed": -3.1}, "range_in_decades": 3.4, "H's_rate_over_D's": 5.1}, "250 °C": {"prefactor_THz": 380.0, "log10_of_the_rate_per_second": {"r²SCAN": 2.6, "HSE06": 1.6, "DD-PBE0": 1.5, "HISS": 0.2, "HSE06, relaxed": 1.6}, "range_in_decades": 2.4, "H's_rate_over_D's": 3.1}, "400 °C": {"prefactor_THz": 190.0, "log10_of_the_rate_per_second": {"r²SCAN": 5.0, "HSE06": 4.2, "DD-PBE0": 4.1, "HISS": 3.1, "HSE06, relaxed": 4.2}, "range_in_decades": 1.9, "H's_rate_over_D's": 2.4}}}, {"hop": "the proton moves to another O", "saddles_on_the_way": 6, "H_moves_Å": [4.05], "film's_change": {"furthest_move": "Zn by 2.18 Å", "move_over_0.5_Å": "3 Zn and 1 In", "bonds_broken": "3 In–O and 4 Zn–O", "bonds_made": "2 In–O and 5 Zn–O"}, "saddle": {"its_unstable_mode_moves_most": "H", "hydrogen": [{"nearest_O_Å": 1.152, "next_O_Å": 1.28, "between_those_O_Å": 2.4, "nearest_O's_metals": "Zn at 1.98 Å (4 O), Zn at 2.02 Å (5 O), Zn at 2.06 Å (4 O), In at 2.47 Å (6 O)", "Bader_charge_e": 0.6}], "atoms_within_3.5_Å_of_the_moving_H_xyz": "H 0.00 0.00 0.00; O -0.84 -0.11 -0.78; O 0.67 -0.08 1.08; In -0.29 -2.07 0.61; Zn -2.34 0.38 0.48; In 0.51 2.15 1.18; Zn -0.56 1.58 -1.93; Zn 2.60 0.07 0.89; O -1.41 1.49 1.87; O -1.86 -1.37 1.67; Zn -1.86 -1.09 -2.17; O -0.52 3.05 -0.51; O 2.52 1.94 0.29; O 1.22 1.73 -2.41; In -1.05 -0.22 3.20", "imaginary_wavenumber_cm⁻¹": 555}, "end": {"hydrogen_is": "a hydroxyl", "hydrogen": [{"nearest_O_Å": 0.988, "next_O_Å": 1.93, "between_those_O_Å": 2.91, "nearest_O's_metals": "Zn at 2.07 Å (4 O), Zn at 2.13 Å (5 O), In at 2.20 Å (5 O)", "Bader_charge_e": 0.61}]}, "end_over_the_start_eV": {"r²SCAN": 0.76, "HSE06": 0.8, "DD-PBE0": 0.81, "HISS": 0.91, "HSE06, relaxed": 0.79}, "barrier_eV": {"r²SCAN": 1.57, "HSE06": 1.6, "DD-PBE0": 1.62, "HISS": 1.74, "HSE06, relaxed": 1.6}, "barrier's_range_across_methods": {"eV": 0.17, "percent_of_their_mean": 10}, "zero-point_change_eV": -0.15, "other_saddles_that_slow_it": [{"over_r²SCAN's_highest_eV": {"r²SCAN": -0.05, "HSE06": -0.03, "DD-PBE0": -0.04, "HISS": -0.06}, "imaginary_wavenumber_cm⁻¹": 123, "zero-point_change_eV": -0.06, "prefactor_THz": {"100 °C": 830.0, "250 °C": 750.0, "400 °C": 730.0}}, {"over_r²SCAN's_highest_eV": {"r²SCAN": -0.08, "HSE06": -0.1, "DD-PBE0": -0.11, "HISS": -0.23}, "imaginary_wavenumber_cm⁻¹": 298, "zero-point_change_eV": -0.04, "prefactor_THz": {"100 °C": 140.0, "250 °C": 140.0, "400 °C": 150.0}}], "rates": {"100 °C": {"prefactor_THz": 7500.0, "log10_of_the_rate_per_second": {"r²SCAN": -6.2, "HSE06": -6.6, "DD-PBE0": -6.7, "HISS": -8.0, "HSE06, relaxed": -6.5}, "range_in_decades": 1.8, "H's_rate_over_D's": 1.5}, "250 °C": {"prefactor_THz": 3000.0, "log10_of_the_rate_per_second": {"r²SCAN": -0.4, "HSE06": -0.7, "DD-PBE0": -0.7, "HISS": -1.6, "HSE06, relaxed": -0.6}, "range_in_decades": 1.2, "H's_rate_over_D's": 1.4}, "400 °C": {"prefactor_THz": 1800.0, "log10_of_the_rate_per_second": {"r²SCAN": 2.8, "HSE06": 2.6, "DD-PBE0": 2.6, "HISS": 1.9, "HSE06, relaxed": 2.6}, "range_in_decades": 0.9, "H's_rate_over_D's": 1.4}}, "notes": ["Its prefactor is unusually large, as the modes are much softer at the saddle. The harmonic rate may be too high.", "Its rates, and H's over D's (in r²SCAN), count the other saddles given too, while the barrier and the prefactor beside them are those of r²SCAN's highest alone. A height over it is from single points at both saddles, as the search left them, with spin tested only at a narrow gap. Relaxed HSE06 takes HSE06's."]}]}, {"charge": "−1", "start": {"hydrogen_is": "H on metal", "hydrogen": [{"nearest_O_Å": 2.392, "its_metals": "In at 1.77 Å (4 O)", "Bader_charge_e": -0.39}]}, "search": "22 relaxations at neighbouring places, 12 NEBs and 16 saddles", "ionising": "It can give electrons to the conduction band, as it becomes a hydroxyl. In r²SCAN the lowest such way found has its top 0.68 eV over the start. That is only an upper bound, and has no rate, since the band lies well over its true edge at this k-point.", "hops": [{"hop": "H moves among the metals", "saddles_on_the_way": 1, "H_moves_Å": [1.62], "film's_change": {"furthest_move": "O by 0.70 Å", "move_over_0.5_Å": "1 O"}, "saddle": {"its_unstable_mode_moves_most": "H", "hydrogen": [{"nearest_O_Å": 2.504, "its_metals": "In at 1.90 Å (4 O)", "Bader_charge_e": -0.44}], "atoms_within_3.5_Å_of_the_moving_H_xyz": "H 0.00 0.00 0.00; In 1.79 -0.50 -0.38; O 0.53 -2.09 -1.28; O 1.47 -1.37 1.61; O -0.75 2.17 -1.16; In -1.53 -1.28 1.74; Zn -0.22 0.99 -2.50; O 0.71 1.97 1.76; Zn 0.94 0.22 2.62; O -2.75 -0.06 0.54; Zn -2.37 1.60 -0.44; O 2.28 1.35 -1.19; Zn 0.65 -2.87 0.67; In 0.97 2.97 -0.32; Ga -0.98 -2.02 -2.39; O -0.92 0.11 3.16", "imaginary_wavenumber_cm⁻¹": 132}, "end": {"hydrogen_is": "H on metal", "hydrogen": [{"nearest_O_Å": 2.419, "its_metals": "Zn at 1.73 Å (4 O), In at 1.94 Å (4 O)", "Bader_charge_e": -0.45}]}, "end_over_the_start_eV": {"r²SCAN": 0.14, "HSE06": 0.27, "DD-PBE0": 0.28, "HISS": 0.41, "HSE06, relaxed": 0.26}, "barrier_eV": {"r²SCAN": 0.37, "HSE06": 0.42, "DD-PBE0": 0.43, "HISS": 0.52, "HSE06, relaxed": 0.42}, "barrier's_range_across_methods": {"eV": 0.15, "percent_of_their_mean": 35}, "repeats": [{"method": "Exact exchange with RPA correlation in our DFT code, on r²SCAN's orbitals, with a screening cutoff of 200 eV and at the same k-point and structures. The program warns of so coarse a mesh, but in one InGaZnO₄ cell a 2×2×2 one moved a level and two barriers by under 0.01 eV (about 1% of a barrier).", "barrier_eV": 0.42}], "zero-point_change_eV": -0.05, "rates": {"100 °C": {"prefactor_THz": 14.0, "log10_of_the_rate_per_second": {"r²SCAN": 8.2, "HSE06": 7.4, "DD-PBE0": 7.3, "HISS": 6.1, "HSE06, relaxed": 7.4}, "range_in_decades": 2.1, "H's_rate_over_D's": 1.4}, "250 °C": {"prefactor_THz": 10.0, "log10_of_the_rate_per_second": {"r²SCAN": 9.5, "HSE06": 8.9, "DD-PBE0": 8.9, "HISS": 8.0, "HSE06, relaxed": 8.9}, "range_in_decades": 1.5, "H's_rate_over_D's": 1.2}, "400 °C": {"prefactor_THz": 9.0, "log10_of_the_rate_per_second": {"r²SCAN": 10.2, "HSE06": 9.8, "DD-PBE0": 9.7, "HISS": 9.1, "HSE06, relaxed": 9.8}, "range_in_decades": 1.1, "H's_rate_over_D's": 1.2}}}, {"hop": "H moves among the metals", "saddles_on_the_way": 1, "H_moves_Å": [1.69], "film's_change": {"furthest_move": "O by 1.15 Å", "move_over_0.5_Å": "2 O", "bonds_broken": "2 In–O", "bonds_made": "1 Ga–O and 1 Zn–O"}, "saddle": {"its_unstable_mode_moves_most": "O", "hydrogen": [{"nearest_O_Å": 2.403, "its_metals": "In at 1.79 Å (4 O), Zn at 2.05 Å (4 O)", "Bader_charge_e": -0.39}], "moving_O's_metals": "Zn at 1.98 Å (4 O), In at 2.17 Å (6 O), In at 2.20 Å (4 O)", "atoms_within_3.5_Å_of_the_moving_O_xyz": "O 0.00 0.00 0.00; Zn 1.56 0.56 -1.08; In -1.91 0.07 1.04; In -0.88 -0.78 -1.86; Ga 1.60 -1.48 1.07; H 0.30 0.29 -2.68; O 2.72 -0.10 0.43; O -2.58 -0.99 -0.70; In -0.56 2.66 -0.98; O 0.41 -2.84 0.57; O -2.37 1.83 -0.28; O -1.20 1.21 2.60; O 0.98 -1.25 2.81; O 1.41 2.39 -1.77; O 2.37 -0.83 -2.19; O -2.02 -1.65 2.32", "imaginary_wavenumber_cm⁻¹": 157}, "end": {"hydrogen_is": "H on metal", "hydrogen": [{"nearest_O_Å": 2.314, "its_metals": "In at 1.90 Å (4 O), In at 1.92 Å (4 O), Zn at 2.01 Å (4 O)", "Bader_charge_e": -0.43}]}, "end_over_the_start_eV": {"r²SCAN": 0.07, "HSE06": 0.08, "DD-PBE0": 0.09, "HISS": 0.18, "HSE06, relaxed": 0.08}, "barrier_eV": {"r²SCAN": 0.47, "HSE06": 0.48, "DD-PBE0": 0.49, "HISS": 0.56, "HSE06, relaxed": 0.48}, "barrier's_range_across_methods": {"eV": 0.09, "percent_of_their_mean": 18}, "zero-point_change_eV": -0.03, "rates": {"100 °C": {"prefactor_THz": 37.0, "log10_of_the_rate_per_second": {"r²SCAN": 7.2, "HSE06": 7.1, "DD-PBE0": 7.0, "HISS": 6.0, "HSE06, relaxed": 7.1}, "range_in_decades": 1.2, "H's_rate_over_D's": 1.0}, "250 °C": {"prefactor_THz": 34.0, "log10_of_the_rate_per_second": {"r²SCAN": 9.0, "HSE06": 8.9, "DD-PBE0": 8.8, "HISS": 8.2, "HSE06, relaxed": 8.9}, "range_in_decades": 0.9, "H's_rate_over_D's": 1.0}, "400 °C": {"prefactor_THz": 33.0, "log10_of_the_rate_per_second": {"r²SCAN": 10.0, "HSE06": 9.9, "DD-PBE0": 9.9, "HISS": 9.3, "HSE06, relaxed": 9.9}, "range_in_decades": 0.7, "H's_rate_over_D's": 1.0}}}]}], "note_on_the_runs": "A run of rough relaxations has up to four, with the time of all and the steps of the longest.", "run_times": ["rough r²SCAN relaxations of a search, in our DFT code, 11 runs (163 atoms): 90 to 493 s each on 8 vCPUs (AMD EPYC).", "rough r²SCAN bands, with their saddles and descents, in our DFT code, 44 runs (163 atoms): 110 to 1,588 s each on 8 vCPUs (AMD EPYC, Intel Xeon).", "r²SCAN saddle search and single point, in our DFT code, 6 runs (163 atoms): 175 to 318 s each on 8 vCPUs (AMD EPYC).", "single points in HSE06, DD-PBE0, HISS, with the search for lower states, in our DFT code, 10 runs (163 atoms): 35 to 40 s each on one H200.", "r²SCAN relaxation and single point, in our DFT code, 5 runs (163 atoms): 135 to 255 s each on 8 vCPUs (AMD EPYC).", "HSE06 relaxation and single point, in our DFT code, 5 runs (163 atoms): 19 to 22 s each on one H200.", "the whole cell's rough r²SCAN force constants, by finite differences, in our DFT code, 7 runs (163 atoms): 150 to 191 s each on one H200.", "HSE06 saddle search and single point, in our DFT code, 4 runs (163 atoms): 23 to 30 s each on one H200.", "single point with r²SCAN, then the RPA, in our DFT code, 4 runs (163 atoms): 74 to 81 s each on one H200.", "the whole cell's rough r²SCAN force constants, by finite differences, in our DFT code, 3 runs (163 atoms): 199 to 239 s each on one H100.", "single points in r²SCAN, HSE06, DD-PBE0, HISS, with the search for lower states, in our DFT code, 5 runs (163 atoms): 39 to 51 s each on one H100."]}